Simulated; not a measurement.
{"formula": "PbPdP2O7", "space_group": "Pnma", "property": "spin–orbit splittings at the band edges", "method": {"name": "r²SCAN with spin–orbit coupling", "program": "dft", "known_error": "In our tests on 11 semiconductors with no atom heavier than tellurium, r²SCAN's split-off energies were typically 5% under the measured ones (in Carrier and Wei, arXiv:cond-mat/0403409), while its gaps are usually too narrow, and its spin splittings have had only one test against measurement (Sakano et al., arXiv:1205.3005)."}, "notes": ["The bands, and so the gap, were made self-consistent with spin–orbit coupling, with no atom moved.", "The crystal has an inversion, which with time reversal keeps every level twofold, so no band's spins are split.", "Coordinates of k are in the reciprocal axes of the conventional cell."], "caution": "The crystal's structure or ground state is in some doubt; see the notes after the results.", "structure": {"cell": {"a": 13.504, "b": 5.989, "c": 7.402}, "sites": [["Pb", "4c", 0.2425, 0.25, 0.2589], ["Pd", "4a", 0, 0, 0], ["P", "4c", 0.1224, 0.25, 0.715], ["P", "4c", 0.4117, 0.25, 0.823], ["O", "4c", 0.023, 0.25, 0.5956], ["O", "4c", 0.2095, 0.25, 0.5915], ["O", "4c", 0.3387, 0.25, 0.9726], ["O", "8d", 0.0949, 0.5351, 0.2083], ["O", "8d", 0.1192, 0.0375, 0.8341]], "relaxed_in": "r²SCAN", "starting_structure": "a calculated one from the Materials Project"}, "values": {"r²SCAN_gap_without_the_coupling_eV": 0.94, "r²SCAN_gap_with_the_coupling_eV": 0.92, "valence_top_at": "Γ", "conduction_bottom_at": "near k = (0, 0, 0.37)", "valence_spin_splitting_meV": 0, "valence_spin_splitting_coefficient_α_eV_Å": 0, "conduction_spin_splitting_meV": 0, "conduction_spin_splitting_coefficient_α_eV_Å": 0}, "ground_state": {"method": "r²SCAN", "program": "dft", "energy_above_hull_meV_per_atom": 0, "magnetic_order": "none"}, "notes_on_the_results": {"notes": ["Without the coupling, neither edge is a threefold level that lies clear of the other bands, so no split-off energy is given.", "The remaining notes are on the crystal's structure and ground state.", "In our tests on compounds of Rh, Ir, Pd, Pt or Au with oxygen or a halogen, so narrow a gap in r²SCAN was typically 45 to 65% narrower than HSE06's, which may itself be too wide."]}, "run_times": {"this_property": ["r²SCAN+SOC single point with band energies (44 atoms, 24 k-points, with a search for the band edges over many further k-points): 52 s on 16 vCPUs (AMD EPYC)."]}}